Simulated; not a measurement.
{"formula": "CoF2", "space_group": "P4_2/mnm", "property": "relaxed structure and ground state", "method": {"name": "BEEF-vdW", "program": "VASP 6.6.1", "in_general": "The crystal is relaxed with density functional theory in VASP, a plane-wave PAW code, using BEEF-vdW, a nonlocal van der Waals functional that was trained on molecules, solids and surfaces, with spin. DFT starts from a learned potential's guess (PET-MAD or PET-OMat) where that lies near the starting structure, and from the starting structure too where the guess goes far. A few collinear magnetic orders are tried wherever a moment survives, and the relaxation keeps the starting symmetry unless such an order lowers it. All this is at 0 K, for perfectly ordered crystals, without zero-point energy, spin–orbit coupling or a Hubbard U. VASP gives the energies, forces and stresses, and our own optimiser moves the atoms and the cell, with the stress corrected for the finite cutoff."}, "values": {"volume_Å3_per_atom": 12.43, "density_g_per_cm3": 4.32, "formation_energy_eV_per_atom": -1.91, "band_gap_eV": 0.9, "least_direct_gap_eV": 0.94, "magnetic_order": "antiferromagnetic", "net_spin_moment_μB_per_formula_unit": 0.0, "largest_atomic_spin_moment_μB": 2.57}, "structure": {"cell": {"a": 4.793, "c": 3.246}, "sites": [["Co", "2a", 0, 0, 0], ["F", "4f", 0.3037, 0.3037, 0]], "relaxed_in": "BEEF-vdW", "starting_structure": "a measured one from the Crystallography Open Database", "before_relaxation": {"space_group": "P4_2/mnm", "cell": {"a": 4.696, "c": 3.179}, "sites": [["Co", "2a", 0, 0, 0], ["F", "4f", 0.3034, 0.3034, 0]]}}, "measured": ["Measured at 293 K: a = 4.696 Å and c = 3.179 Å (O'Toole and Streltsov, Acta Crystallographica B, 2001; COD 2103614). The relaxed volume is 6.4% larger. In the measured cell, the relaxed fractional coordinates put every atom within 0.01 Å of its measured place."], "notes_on_the_results": {"notes": ["Relaxed CoF₂: space group P4_2/mnm, 6 atoms in the primitive cell, 12.43 Å³ per atom, 4.32 g/cm³", "Neighbours: Co has 6 F (2 at 2.06 and 4 at 2.10 Å) [CoF₆ octahedron, angles 79 to 101°]. F has 3 Co (1 at 2.06 and 2 at 2.10 Å). The shortest Co–Co distance is 3.25 Å.", "Formation energy: −1.910 eV per atom, from ferromagnetic hcp Co (space group P6_3/mmc) and F₂ molecules.", "Magnetism: antiferromagnetic, with no net moment. Spins are parallel out to 3.25 Å, and opposed in all of the Co–Co pairs at 3.76 Å and in none at 4.79 Å. The spins form alternating (100) layers, 2.4 Å apart. The moments within atomic spheres, whose radii are about 0.4 of each atom's shortest bond and so grow with it, are Co ±2.57 μB.", "This is the lowest state found from ten collinear starts. On the structure relaxed from parallel spins, rougher runs with fewer k-points give the states these energies in meV per Co, by the share of Co–Co pairs that are opposed: this order (none at 3.27 Å, all at 3.75 Å and none at 4.78 Å), −19.0; half at 3.27 Å, 3/4 at 3.75 Å and none at 4.78 Å, −16.9; all at 3.27 Å, half at 3.75 Å and all at 4.78 Å, −15.4; all at 3.27 Å, half at 3.75 Å and half at 4.78 Å, −15.1; parallel, 0. With each relaxed and with the full k-points, this state lies 19.6 meV per Co below parallel spins. The list leaves out further states, from −14.0 up.", "Band gap (BEEF-vdW): 0.90 eV, indirect, from Z to A. The least direct gap is 0.94 eV, at a point near k = (0.2, 0.2, 0.5). Here k is in the reciprocal axes of the conventional cell."]}, "run_times": {"this_calculation": ["VASP, BEEF-vdW single point, 14 runs: from 19 s (6 atoms, 128 k-points, spin-polarised, light settings) to 3.6 min (12 atoms, 64 k-points, spin-polarised, light settings) on 16 vCPUs, summing to 16 min.", "VASP, BEEF-vdW single point, 2 runs (24 atoms, 32 k-points, spin-polarised, light settings): 2.3 to 2.7 min each on 32 vCPUs (AMD EPYC).", "The learned potential PET-OMat, finite-difference Hessian to precondition DFT's relaxation, 3 runs: from 11 s (6 atoms) to 15 s (12 atoms) on 4 vCPUs (AMD EPYC), summing to 39 s.", "VASP, BEEF-vdW relaxation, 3 runs (spin-polarised, 3 steps): from 83 s (6 atoms, 175 k-points) to 5.5 min (12 atoms, 4×4×4 k-mesh) on 16 vCPUs, summing to 9.6 min.", "VASP, BEEF-vdW single point with band energies (6 atoms, 250 k-points, bands at 324 k-points, spin-polarised): 6.2 min on 16 vCPUs (AMD EPYC).", "Together these used 11 vCPU-hours."]}}